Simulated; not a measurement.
{"formula": "Sc2Ru5GeB2", "space_group": "P4/mbm", "property": "Bader charges", "method": {"name": "r²SCAN, with Bader's analysis of the density", "program": "our DFT code", "known_error": "In our tests on over 100 crystals, our DFT code's and VASP's mean charges of an element differed by 0.01 e in the median, and by about 0.3 e at most, in perchlorates, where our DFT code's match a calculation with all the electrons."}, "notes": ["A Bader charge is not an oxidation state: in a salt it's usually smaller, and in an alloy it also counts how the atoms share the space.", "Our own script averages the atoms' charges, and gives any maximum of the density on a bond between two like atoms of a non-metal or metalloid to those atoms.", "Electrons between the atoms, as in an electride, count as an atom's unless the density has a maximum there."], "values": {"mean_charges_e": {"Sc": 1.59, "Ru": -0.51, "Ge": 0.05, "B": -0.34}, "mean_basin_volumes_Å3": {"Sc": 9.7, "Ru": 16.4, "Ge": 13.4, "B": 7.8}}, "structure": {"cell": {"a": 9.3, "c": 3.011}, "sites": [["Sc", "4g", 0.1742, 0.6742, 0], ["Ru", "2c", 0, 0.5, 0.5], ["Ru", "8j", 0.0708, 0.2132, 0.5], ["Ge", "2a", 0, 0, 0], ["B", "4g", 0.3758, 0.8758, 0]], "relaxed_in": "r²SCAN", "starting_structure": "a calculated one from the Alexandria database"}, "ground_state": {"method": "r²SCAN", "program": "our DFT code", "energy_above_hull_meV_per_atom": 0, "magnetic_order": "none"}, "run_times": {"this_property": ["Our DFT code, r²SCAN single point with Bader charges (20 atoms, 352 k-points): 20 s on 16 vCPUs (AMD EPYC)."]}}